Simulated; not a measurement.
{"material": "Ca(001) on TiN(001) (rock salt structure)", "family": "metal films on conducting carbides and nitrides", "design": {"metal": "Ca(001)", "substrate": "TiN(001)"}, "interface": "Ca(001) on TiN(001) (rock salt structure)", "metal_structure": "fcc", "model": "A clean film on a clean face, at 0 K. It is strained to a common cell with at least six of its atoms to a layer, and never to a smaller one or a multiple of that, even where the two lattices match, so it usually meets the face at many different sites. The work of adhesion is the work to part them, or twice the metal's surface energy if that is less. The contact angle follows from it by the Young–Dupré equation.", "method": "r²SCAN+rVV10 with PAW at 450 eV, in the DFT code. The learned potential PET-MAD searched for the face's reconstruction and the film's placing, and DFT relaxed the lowest that it found, with the ceramic's lower half held and the film's outer layers rigid. There is no dipole correction. The metal's surface energy is for the film's own strain, by r²SCAN+rVV10, with its own PAW datasets and a smooth cutoff centred on 300 eV. The crystal was strained in the plane as the film is, and its planes' spacing was relaxed. A slab of eight such planes, with one cell in the plane and so no room to reconstruct, was relaxed, and counted from that crystal. With no strain that method gives 0.55 J/m², against 0.55 at 450 eV in the DFT code. Each material's crystal, the ceramic's surface energy and an insulator's band edges were calculated once beforehand, and aren't among this design's timed runs. The crystals and edges are from the DFT code, and a surface energy whose method isn't given above is from the DFT code.", "check_against_measurements": {"summary": "The work of adhesion was compared with published wetting, mostly read at second hand (Samsonov 1980, Xiao 1996, Nicholas 1998, Frage 2002, and others). Nearly all is of liquid drops, whose works were divided by 0.78, the median ratio of the liquids' measured tensions to the calculated surface energies. Only six pairs on these crystals were scored, too few for a verdict. Changes between Ag, Cu, Co and Ni on TiN were 0.89 J/m² off, against 1.68 for predicting none. The one change of substrate was 2.7 J/m² off, against a single doubtful angle for Co on ZrN, so the least change is supported only for a change of metal. On TiN and TiC, Ag, Cu, Co and Sn came out 0.5 to 1.2 J/m² too high. Pairs that reacted in the laboratory or were disputed were left out, though some are allowed here, such as Co on TiC. The angle was not scored, and the height is unchecked. Those six are all on the rock salt structure. Two that were found later, Cu on Mo₂C and Ag on Ti₂SnC, were missed by 0.1 and 0.2 J/m². The second was calculated to wet fully, so its value is just twice silver's surface energy. The other structures are unchecked, as are films of Sb, Bi and compounds.", "properties": {"work of adhesion": {"bar": "missed, with an error in a change of 1.30 J/m² where at most 0.45 was allowed, on 4 independent changes where 8 were needed", "least_change_taken_as_resolved": "1.5 J/m²"}}}, "caution": "Some of these results are doubtful; see the notes after them.", "work_of_adhesion_J_per_m2": 1.1, "work_to_part_J_per_m2": 1.1, "work_to_part_before_sides_relax_J_per_m2": 1.34, "work_to_part_by_PET_MAD_J_per_m2": 0.77, "given_back_as_sides_relax_J_per_m2": {"film": 0.18, "ceramic": 0.06}, "contact_angle_degrees": 20, "metal_surface_energy_J_per_m2": 0.57, "ceramic_surface_energy_mean_of_both_faces_J_per_m2": 1.86, "first_layer_above_highest_ceramic_atom_angstrom": 2.45, "first_layer_to_nearest_ceramic_atom": {"Ca–Ti": {"least_angstrom": 3.05, "mean_angstrom": 3.14, "film_atoms": 8, "film_atoms_near_the_least": 8, "near_means_within_angstrom": 0.35}, "Ca–N": {"least_angstrom": 2.51, "mean_angstrom": 2.53, "film_atoms": 8, "film_atoms_near_the_least": 8, "near_means_within_angstrom": 0.35}}, "in_the_top_angstrom_of_a_cell_of_the_bare_face": "1 N and 1 Ti", "area_angstrom2": 116.0, "film_principal_strains": [-0.0292, -0.0292], "angle_as_laid_between_film_shortest_in_plane_bond_and_face_shortest_repeat_degrees": 11.3, "k_mesh": [3, 3, 1], "structure_relaxed_by_PET_MAD": {"cell_angstrom": [[-5.975, 8.963, 0.0], [-8.963, -5.975, 0.0], [0.0, 0.0, 28.76]], "elements": ["Ti", "Ti", "Ti", "Ti", "Ti", "Ti", "Ti", "Ti", "Ti", "Ti", "Ti", "Ti", "Ti", "N", "N", "N", "N", "N", "N", "N", "N", "N", "N", "N", "N", "N", "Ti", "Ti", "Ti", "Ti", "Ti", "Ti", "Ti", "Ti", "Ti", "Ti", "Ti", "Ti", "Ti", "N", "N", "N", "N", "N", "N", "N", "N", "N", "N", "N", "N", "N", "Ti", "Ti", "Ti", "Ti", "Ti", "Ti", "Ti", "Ti", "Ti", "Ti", "Ti", "Ti", "Ti", "N", "N", "N", "N", "N", "N", "N", "N", "N", "N", "N", "N", "N", "Ti", "Ti", "Ti", "Ti", "Ti", "Ti", "Ti", "Ti", "Ti", "Ti", "Ti", "Ti", "Ti", "N", "N", "N", "N", "N", "N", "N", "N", "N", "N", "N", "N", "N", "Ca", "Ca", "Ca", "Ca", "Ca", "Ca", "Ca", "Ca", "Ca", "Ca", "Ca", "Ca", "Ca", "Ca", "Ca", "Ca", "Ca", "Ca", "Ca", "Ca", "Ca", "Ca", "Ca", "Ca", "Ca", "Ca", "Ca", "Ca", "Ca", "Ca", "Ca", "Ca"], "positions_angstrom": [[-10.457, 1.493, 5.66], [-10.457, 4.481, 5.66], [-7.469, -1.494, 5.66], [-7.469, 1.493, 5.66], [-7.469, 4.481, 5.66], [-7.469, 7.469, 5.66], [-4.482, -1.494, 5.66], [-4.482, 1.493, 5.66], [-4.482, 4.481, 5.66], [-13.445, 1.493, 5.66], [-1.494, 1.493, 5.66], [-10.457, -1.494, 5.66], [-7.469, -4.482, 5.66], [-11.951, 2.987, 5.5], [-5.976, -2.988, 5.5], [-8.963, -0.0, 5.5], [-8.963, 2.987, 5.5], [-8.963, 5.975, 5.5], [-2.988, -0.0, 5.5], [-5.976, -0.0, 5.5], [-5.976, 2.987, 5.5], [-5.976, 5.975, 5.5], [-5.976, 8.963, 5.5], [-2.988, 2.987, 5.5], [-11.951, -0.0, 5.5], [-8.963, -2.988, 5.5], [-11.95, -0.0, 7.657], [-11.95, 2.988, 7.657], [-8.963, -2.988, 7.657], [-8.963, 0.0, 7.657], [-8.963, 2.988, 7.657], [-8.963, 5.975, 7.657], [-5.975, -2.988, 7.657], [-5.975, -0.0, 7.657], [-5.975, 2.988, 7.657], [-5.975, 5.975, 7.657], [-2.988, -0.0, 7.657], [-2.988, 2.988, 7.657], [0.0, 0.0, 7.657], [-10.457, 1.494, 7.657], [-10.457, 4.481, 7.657], [-7.469, -1.494, 7.657], [-7.469, 1.494, 7.657], [-7.469, 4.481, 7.657], [-7.469, 7.469, 7.657], [-4.482, -1.494, 7.657], [-4.482, 1.494, 7.657], [-4.482, 4.481, 7.657], [-13.444, 1.494, 7.657], [-1.494, 1.494, 7.657], [-10.457, -1.494, 7.657], [-7.469, -4.482, 7.657], [-10.457, 1.525, 9.738], [-10.447, 4.493, 9.813], [-7.442, -1.49, 9.737], [-7.47, 1.505, 9.778], [-7.477, 4.496, 9.814], [-7.48, 7.465, 9.814], [-4.475, -1.501, 9.811], [-4.483, 1.49, 9.776], [-4.511, 4.486, 9.738], [-13.454, 1.498, 9.778], [-1.494, 1.47, 9.738], [-10.457, -1.49, 9.698], [-7.462, -4.479, 9.776], [-11.952, 2.994, 9.79], [-5.968, -2.99, 9.804], [-8.96, 0.004, 9.744], [-8.958, 2.996, 9.803], [-8.962, 5.977, 9.842], [-2.991, -0.004, 9.804], [-5.969, 0.004, 9.79], [-5.98, 2.987, 9.792], [-5.981, 5.981, 9.803], [0.003, -0.004, 9.792], [-2.987, 2.988, 9.744], [-11.951, 0.003, 9.743], [-8.96, -2.987, 9.743], [-11.916, -0.032, 11.689], [-11.965, 2.972, 11.791], [-8.996, -2.952, 11.688], [-8.995, -0.031, 11.691], [-8.966, 2.954, 11.828], [-8.964, 5.98, 11.931], [-6.014, -2.984, 11.831], [-5.991, 0.014, 11.791], [-5.958, 2.975, 11.794], [-5.938, 5.976, 11.831], [-2.987, 0.039, 11.831], [-2.953, 3.023, 11.69], [0.015, 0.02, 11.794], [-10.464, 1.462, 11.977], [-10.472, 4.455, 12.024], [-7.504, -1.481, 11.978], [-7.495, 1.463, 12.008], [-7.436, 4.47, 12.024], [-7.454, 7.504, 12.023], [-4.51, -1.475, 12.023], [-4.45, 1.533, 12.009], [-4.444, 4.476, 11.976], [-13.407, 1.468, 12.006], [-1.483, 1.533, 11.972], [-10.455, -1.491, 11.889], [-7.504, -4.448, 12.009], [-14.065, 4.962, 14.466], [-10.595, 4.131, 14.519], [-19.772, 1.624, 14.523], [-16.312, 1.847, 14.522], [-12.848, 1.015, 14.456], [-13.909, 9.851, 14.457], [-16.095, -1.621, 14.519], [-18.955, 5.105, 14.464], [-16.437, 7.46, 17.246], [-12.739, 6.728, 17.629], [-20.924, 4.488, 17.611], [-17.186, 3.772, 17.628], [-13.455, 2.993, 17.605], [-9.724, 2.198, 17.625], [-17.93, -0.004, 17.608], [-14.156, -0.741, 17.63], [-14.946, 5.231, 20.486], [-11.211, 4.484, 20.486], [-19.427, 2.244, 20.486], [-15.693, 1.497, 20.486], [-11.958, 0.75, 20.486], [-14.199, 8.966, 20.486], [-16.44, -2.238, 20.486], [-18.68, 5.978, 20.486], [-16.44, 7.472, 23.26], [-12.705, 6.725, 23.26], [-20.921, 4.484, 23.26], [-17.186, 3.737, 23.26], [-13.452, 2.99, 23.26], [-9.717, 2.244, 23.26], [-17.933, 0.003, 23.26], [-14.199, -0.744, 23.26]]}, "structure_relaxed_by_DFT": {"cell_angstrom": [[-5.975, 8.963, 0.0], [-8.963, -5.975, 0.0], [0.0, 0.0, 28.76]], "elements": ["Ti", "Ti", "Ti", "Ti", "Ti", "Ti", "Ti", "Ti", "Ti", "Ti", "Ti", "Ti", "Ti", "N", "N", "N", "N", "N", "N", "N", "N", "N", "N", "N", "N", "N", "Ti", "Ti", "Ti", "Ti", "Ti", "Ti", "Ti", "Ti", "Ti", "Ti", "Ti", "Ti", "Ti", "N", "N", "N", "N", "N", "N", "N", "N", "N", "N", "N", "N", "N", "Ti", "Ti", "Ti", "Ti", "Ti", "Ti", "Ti", "Ti", "Ti", "Ti", "Ti", "Ti", "Ti", "N", "N", "N", "N", "N", "N", "N", "N", "N", "N", "N", "N", "N", "Ti", "Ti", "Ti", "Ti", "Ti", "Ti", "Ti", "Ti", "Ti", "Ti", "Ti", "Ti", "Ti", "N", "N", "N", "N", "N", "N", "N", "N", "N", "N", "N", "N", "N", "Ca", "Ca", "Ca", "Ca", "Ca", "Ca", "Ca", "Ca", "Ca", "Ca", "Ca", "Ca", "Ca", "Ca", "Ca", "Ca", "Ca", "Ca", "Ca", "Ca", "Ca", "Ca", "Ca", "Ca", "Ca", "Ca", "Ca", "Ca", "Ca", "Ca", "Ca", "Ca"], "positions_angstrom": [[-10.457, 1.493, 5.66], [-10.457, 4.481, 5.66], [-7.469, -1.494, 5.66], [-7.469, 1.493, 5.66], [-7.469, 4.481, 5.66], [-7.469, 7.469, 5.66], [-4.482, -1.494, 5.66], [-4.482, 1.493, 5.66], [-4.482, 4.481, 5.66], [-13.445, 1.493, 5.66], [-1.494, 1.493, 5.66], [-10.457, -1.494, 5.66], [-7.469, -4.482, 5.66], [-11.951, 2.987, 5.5], [-5.976, -2.988, 5.5], [-8.963, -0.0, 5.5], [-8.963, 2.987, 5.5], [-8.963, 5.975, 5.5], [-2.988, -0.0, 5.5], [-5.976, -0.0, 5.5], [-5.976, 2.987, 5.5], [-5.976, 5.975, 5.5], [-5.976, 8.963, 5.5], [-2.988, 2.987, 5.5], [-11.951, -0.0, 5.5], [-8.963, -2.988, 5.5], [-11.95, 0.0, 7.657], [-11.95, 2.988, 7.657], [-8.963, -2.988, 7.657], [-8.963, 0.0, 7.657], [-8.963, 2.988, 7.657], [-8.963, 5.975, 7.657], [-5.975, -2.988, 7.657], [-5.975, 0.0, 7.657], [-5.975, 2.988, 7.657], [-5.975, 5.975, 7.657], [-2.988, 0.0, 7.657], [-2.988, 2.988, 7.657], [0.0, 0.0, 7.657], [-10.457, 1.494, 7.657], [-10.457, 4.481, 7.657], [-7.469, -1.494, 7.657], [-7.469, 1.494, 7.657], [-7.469, 4.481, 7.657], [-7.469, 7.469, 7.657], [-4.482, -1.494, 7.657], [-4.482, 1.494, 7.657], [-4.482, 4.481, 7.657], [-13.444, 1.494, 7.657], [-1.494, 1.494, 7.657], [-10.457, -1.494, 7.657], [-7.469, -4.482, 7.657], [-10.462, 1.529, 9.731], [-10.452, 4.494, 9.823], [-7.432, -1.488, 9.731], [-7.468, 1.505, 9.78], [-7.483, 4.485, 9.824], [-7.473, 7.454, 9.824], [-4.467, -1.5, 9.823], [-4.481, 1.48, 9.778], [-4.518, 4.475, 9.731], [-13.457, 1.492, 9.78], [-1.487, 1.456, 9.73], [-10.456, -1.494, 9.676], [-7.457, -4.483, 9.778], [-11.954, 2.992, 9.805], [-5.968, -2.985, 9.818], [-8.963, 0.005, 9.754], [-8.966, 2.994, 9.819], [-8.963, 5.974, 9.846], [-2.984, -0.008, 9.818], [-5.969, 0.002, 9.804], [-5.98, 2.984, 9.804], [-5.982, 5.971, 9.818], [0.002, -0.007, 9.805], [-2.987, 2.982, 9.753], [-11.956, -0.001, 9.754], [-8.958, -2.988, 9.753], [-11.919, -0.044, 11.704], [-11.969, 2.969, 11.81], [-8.994, -2.944, 11.702], [-9.006, -0.032, 11.704], [-8.974, 2.952, 11.846], [-8.964, 5.974, 11.903], [-6.01, -2.978, 11.844], [-5.99, 0.017, 11.811], [-5.956, 2.97, 11.811], [-5.944, 5.963, 11.846], [-2.976, 0.034, 11.844], [-2.944, 3.018, 11.703], [0.017, 0.018, 11.812], [-10.472, 1.463, 11.919], [-10.471, 4.457, 12.002], [-7.499, -1.48, 11.919], [-7.5, 1.46, 11.976], [-7.448, 4.466, 12.001], [-7.456, 7.49, 12.001], [-4.504, -1.481, 12.002], [-4.449, 1.526, 11.975], [-4.451, 4.466, 11.919], [-13.413, 1.461, 11.976], [-1.479, 1.523, 11.919], [-10.457, -1.494, 11.824], [-7.502, -4.45, 11.977], [-14.088, 4.958, 14.418], [-10.606, 4.138, 14.489], [-19.751, 1.636, 14.489], [-16.292, 1.828, 14.489], [-12.842, 1.023, 14.414], [-13.877, 9.819, 14.413], [-16.106, -1.641, 14.489], [-18.947, 5.123, 14.418], [-16.436, 7.473, 17.099], [-12.736, 6.729, 17.56], [-20.918, 4.484, 17.536], [-17.18, 3.771, 17.56], [-13.451, 2.988, 17.533], [-9.723, 2.203, 17.554], [-17.931, -0.001, 17.541], [-14.162, -0.753, 17.56], [-14.945, 5.23, 20.386], [-11.21, 4.483, 20.386], [-19.426, 2.242, 20.386], [-15.692, 1.495, 20.386], [-11.958, 0.748, 20.386], [-14.198, 8.964, 20.386], [-16.439, -2.239, 20.386], [-18.68, 5.977, 20.386], [-16.439, 7.471, 23.16], [-12.704, 6.724, 23.16], [-20.92, 4.483, 23.16], [-17.186, 3.736, 23.16], [-13.451, 2.989, 23.16], [-9.717, 2.242, 23.16], [-17.933, 0.002, 23.16], [-14.198, -0.745, 23.16]]}, "notes_on_the_results": {"warnings": ["The first layer's atoms have moved sideways against one another by 0.8 Å in rms, so that layer has turned or rearranged under the rest of the film, and the results are for that structure. In PET-MAD this placing takes 0.77 J/m² to part, against a median of 0.72 for all 16.", "To fit the cell, the film's area is reduced by over 5%. The metal's surface energy is that strained film's. The comparison with measurements used unstrained ones, so it doesn't test this one.", "The work to part, the contact angle and any cap on the work of adhesion are the strained film's too. A thick film or a drop would shed the strain, and its values would need a less strained cell."]}, "run_times": ["search of a film's placings with PET-MAD (136 atoms): 84 s on 16 vCPUs (AMD EPYC).", "r²SCAN+rVV10 relaxation of a slab, 5 runs (32 to 136 atoms): 47 to 1,021 s each on 16 vCPUs (AMD EPYC, Intel Xeon).", "r²SCAN+rVV10 relaxation of a metal's crystal and slab, 2 runs (8 atoms): 12 to 38 s each on 16 vCPUs (AMD EPYC, Intel Xeon)."]}